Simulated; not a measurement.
{"formula": "AmOBr", "space_group": "P4/nmm", "property": "magnetic ordering temperature, exchange couplings and magnons", "method": {"name": "r²SCAN linear response, with a classical Monte Carlo", "program": "The DFT code and UppASD 6.0.2", "known_error": "Our tests had too few crystals with such spins to give its error, but a weak ferromagnet's temperature can be over ten times too high."}, "notes": ["These values belong to the calculated collinear order, which may well not be the real one, and another order would have others.", "The spins are turned slightly, with all the electrons free to relax, and the energy is mapped on E = −Σ J e·e over pairs of unit vectors, so a positive J favours parallel spins.", "The response is on a k-mesh of 1,014 points, with 72 empty bands and a smearing of 0.1 eV.", "The Curie–Weiss temperature is much rougher than an ordering temperature, and can have the wrong sign where couplings compete.", "The remaining notes are on the crystal's structure and ground state.", "Nearly all the compounds of Am from which the hull is built are copies of like elements' compounds, so a missing competing phase is likelier than usual.", "A partly filled 5f shell has several states in r²SCAN, and a calculation can end in one that is up to 0.1 eV per atom above the lowest, with another gap and another ranking of the magnetic orders. In our tests against measurement, r²SCAN bound trivalent americium too weakly, by about 0.8 eV for each Am atom, and tetravalent by 0.4. So it can make americium divalent where it really isn't.", "The ground state's moments on americium are the spins alone, without the orbital moments that spin–orbit coupling brings. In trivalent americium, the usual kind, the orbital moment cancels the spin, so americium may really have no moment.", "r²SCAN can give a metal moments that are too large, or that the real one lacks, and can choose the wrong order."], "caution": "Some of these results are doubtful; see the notes after them.", "structure": {"origin_choice": 2, "cell": {"a": 3.937, "c": 8.488}, "sites": [["Am", "2c", 0.25, 0.25, 0.1445], ["O", "2a", 0.75, 0.25, 0], ["Br", "2c", 0.25, 0.25, 0.6651]], "relaxed_in": "r²SCAN", "starting_structure": "a measured one from the Crystallography Open Database"}, "values": {"curie_temperature_K": null}, "ground_state": {"method": "r²SCAN", "program": "dft", "energy_above_hull_meV_per_atom": 0, "magnetic_order": "ferromagnetic", "kind_of_order_is_decided_in_this_method": false}, "notes_on_the_results": {"notes": ["Because of the f moments of Am, none of the figures below is given as a value.", "An oxide or a halide without a gap is often a false metal, whose couplings can be far from the real crystal's.", "In this calculation it is a metal. Its spins are Am 6.00 μB, with what they induce around them. Spin–orbit coupling is left out, and the functional describes the f moments of Am badly, so what follows may be far from the truth.", "The chief couplings in meV, each with the first atom's number of such neighbours: Am–Am +3.91 (4 at 3.71 Å), +4.96 (4 at 3.94 Å), +0.26 (4 at 5.57 Å), +0.08 (8 at 6.69 Å), +0.01 (8 at 8.67 Å).", "All of one atom's couplings add up to: Am +38.0 meV. The model fades them out between 7 and 14 Å, and each sum is of the faded ones, though the chief couplings are given whole.", "In the model this order is stable against every small turn, so no spiral, canting or other order lies lower.", "In a classical Monte Carlo (UppASD) it orders at 87 K, against 147 K in mean field. In one direction its order has next to no stiffness, since its layers or chains are hardly coupled or since couplings cancel, and a lone layer or chain of such spins never quite orders. So the Monte Carlo's figure is only an estimate: the temperature at which the order spreads across the finite sample that was simulated, or across one of its layers. Whether and where the real crystal orders would depend on its anisotropy and on quantum fluctuations, which are left out. The Curie–Weiss temperature is +147 K.", "Magnons, by UppASD's linear spin-wave theory without anisotropy: their band is 19 meV wide, and the stiffness D of ħω = Dq² is 16 meV Å², the geometric mean of three principal values that run from 1.9 to 45. That is an exchange stiffness A of 0.58 pJ/m. The higher magnons would be broadened by the electrons' spin flips.", "The remaining notes are on the crystal's structure and ground state.", "Its volume ends 9% larger and its cell's c ends 11% longer than in the measured structure from which it began, which is beyond the usual error.", "The magnetic order is undecided, since the lowest states are too close to rank with confidence.", "r²SCAN puts the filled 5f levels of americium too high and the empty ones too low, which can close a gap, and then makes its magnetic order unreliable. Such salts are usually insulators, so the real crystal may well have a gap.", "Spin–orbit coupling takes the ground state's density of states at the Fermi level from 0.31 to 1.14 per eV per atom. So large a change may come from a sharp peak, and is then unreliable."]}, "run_times": {"this_property": ["r²SCAN single point (6 atoms, 128 k-points, spin-polarised, light settings): 21 s on 4 vCPUs (AMD EPYC).", "r²SCAN single point with exchange couplings (6 atoms, 1,014 k-points, spin-polarised): 7.2 min on 16 vCPUs (AMD EPYC).", "UppASD, classical Heisenberg Monte Carlo temperature scan with the model's ground state and spin waves (2 spins and 158 couplings per cell, supercells of some thousands of spins): 56 s on 16 vCPUs (AMD EPYC).", "Together these used 2.2 vCPU-hours."]}}